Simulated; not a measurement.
{"formula": "Ra3MgNb2O9", "space_group": "P-3m1", "property": "spin–orbit splittings at the band edges", "method": {"name": "r²SCAN with spin–orbit coupling", "program": "dft", "known_error": "In our tests on 11 semiconductors with no atom heavier than tellurium, r²SCAN's split-off energies were typically 5% under the measured ones (in Carrier and Wei, arXiv:cond-mat/0403409), while its gaps are usually too narrow, and its spin splittings have had only one test against measurement (Sakano et al., arXiv:1205.3005)."}, "notes": ["The bands, and so the gap, were made self-consistent with spin–orbit coupling, with no atom moved.", "The crystal has an inversion, which with time reversal keeps every level twofold, so no band's spins are split.", "The remaining notes are on the crystal's structure and ground state.", "Nearly all the compounds of Ra from which the hull is built are copies of like elements' compounds, so a missing competing phase is likelier than usual.", "In a wide-gap oxide of Ti, V, Nb, Ta, Mo or W, the gap in r²SCAN is typically 0 to 15% below the measured edge of absorption, by our tests."], "structure": {"cell": {"a": 5.868, "c": 7.2}, "sites": [["Ra", "1a", 0, 0, 0], ["Ra", "2d", "1/3", "2/3", 0.3329], ["Mg", "1b", 0, 0, 0.5], ["Nb", "2d", "1/3", "2/3", 0.8223], ["O", "3e", 0.5, 0, 0], ["O", "6i", 0.1736, 0.8264, 0.6765]], "relaxed_in": "r²SCAN", "starting_structure": "a guess, made by putting other elements into another crystal's structure, with its cell estimated from like compounds, by learned potentials and a fit to DFT's volumes"}, "values": {"r²SCAN_gap_without_the_coupling_eV": 3.33, "r²SCAN_gap_with_the_coupling_eV": 3.29, "valence_top_at": "A", "conduction_bottom_at": "Γ", "valence_spin_splitting_meV": 0, "valence_spin_splitting_coefficient_α_eV_Å": 0, "conduction_spin_splitting_meV": 0, "conduction_spin_splitting_coefficient_α_eV_Å": 0}, "ground_state": {"method": "r²SCAN", "program": "dft", "energy_above_hull_meV_per_atom": 0, "magnetic_order": "none"}, "notes_on_the_results": {"notes": ["Without the coupling, the conduction edge at Γ has three levels within 168 meV. With it, the second pair of levels there lies 167 meV higher than the first, and the third 185 meV higher. The closest fit to one threefold level has a split-off energy of 32 meV. That doesn't count as a value, since unrelated levels can fit so small an energy by chance.", "Without the coupling, the valence edge isn't a threefold level that lies clear of the other bands, so it gets no split-off energy."]}, "run_times": {"this_property": ["r²SCAN+SOC single point with band energies (15 atoms, 4×4×4 k-mesh, with a search for the band edges over many further k-points): 3.5 min on 16 vCPUs (Intel Xeon)."]}}